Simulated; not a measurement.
{"film": "amorphous Zn₂SiO₄", "guest": "Ru", "method": "Plane-wave PAW DFT in our DFT code, at Γ, in fixed periodic cells with one added atom of the guest. Many starts were proposed by a learned potential, and r²SCAN found every structure here, with a cutoff of 330 eV, coarse grids and a held total spin. Energies are single points at those structures, with a free spin and the program's search for lower electronic states, in r²SCAN, r²SCAN+rVV10 and PBEsol at 570 eV, and in HSE06 and DD-PBE0 at 510 eV. (The cutoffs are smooth, and the program's warnings quote their upper ends, 10% higher.) Another method may prefer another site, spin or path than r²SCAN's. DD-PBE0 is PBE0 with 1/ε∞ of exact exchange, here 0.32. A full shell with a wide gap was tested for a magnetic state only in r²SCAN. There is no spin–orbit coupling, and no thermal or zero-point term. A cell's highest filled and lowest empty Kohn–Sham levels are given where they lie at the guest, shifted for its images, which can put them outside the gap.", "cells": "The film is modelled by 5 periodic cells, with no surface, which were chosen from 8 for a low energy and a wide gap. They were quenched from the melt, with springs to keep hot anions from pairing: 5 by the learned potential NEP89, under 1 GPa, at a median of about 8 K/ps. The learned potential PET-MAD-S 1.6 then annealed each briefly and kept whichever of 320 or more local disturbances lowered it, and r²SCAN+rVV10 relaxed it to zero stress. This record uses 2 of them.", "check_against_measurements": "We found no measured energy of solution or charge level to check these against. Ten ions' bonds in silica, two silicate glasses and As₂Se₃ were a mean of 3.7% from those in X-ray absorption, and mostly too long, which missed our mark of 3%. The measured ions have compensating charges nearby, which these lack, and six are in a glass of another composition.", "known_errors": "Cells scatter by a median 0.14 eV, and in 10 trials another seed's first search moved the stablest energy by a mean of 0.15 eV (each about 6% of a typical one), and at worst by 0.65 eV. In cells four times as large, 9 energies at charge +1 moved by a mean of 0.02 eV (about 1%), 16 at +2 by 0.10 eV (2%), and 10 at higher charges by 0.25 eV (5%), and at worst by 0.53 eV. About a tenth of charged sites have a potential that is centred away from the guest, and can be further off. VASP's r²SCAN, at the same structures, differed from 21 energies of solution by a mean of 0.04 eV (1.5%). A search twice as hard found a site over 0.1 eV lower for 16 of 81 charges, and ended that much higher for 3. Real films have rarer and deeper sites, and other defects, than a few small cells do, and their density may differ.", "film_alone": {"atoms_in_a_cell": {"O": 64, "Si": 16, "Zn": 32}, "density_g_per_cm3": 4.56, "r²SCAN_permittivity_at_Γ_as_a_median_of_three_cells": {"static": 9.92, "optical": 3.15}, "gap_at_Γ_eV": {"r²SCAN": 2.85, "r²SCAN+rVV10": 2.79, "PBEsol": 2.27, "HSE06": 4.15, "DD-PBE0": 5.62}}, "definitions": "An energy of solution is that of moving one atom from its own crystal (hcp Ru, relaxed in each semilocal method on a dense mesh), or from the vacuum, to the lowest site found in a cell. Any electrons go to or from the middle of that method's gap. A real contact sets another Fermi level, and each eV higher adds the charge × 1 eV, so a negative energy needn't mean that the metal dissolves. A charge is the whole cell's, and needn't be the guest's oxidation state. Its images are corrected by Kumagai and Oba's scheme. Charges from −1 to +4 were tried. A learned potential relaxed over 100 starts in a cell, in its voids and its bonds, and at each charge r²SCAN relaxed the lowest few and some others. In cell 1 r²SCAN also started from low sites found there for Ni, Zn and Rh. In cell 2 r²SCAN also started from low sites found there for Ir, Pt and W. The guest replaces no atom, so a slow reaction with the film could end lower. A charge has values only if r²SCAN leaves no loose electron, hole or spin in the film in at least half of the cells, though the film's own bonds may take up or give a pair of electrons. A level under 0 or over the gap lies in a band. Two of the film's atoms count as bonded up to 0.33 Å over their covalent radii's sum, unless both are Si, Ge, B or P and they share two or more N, O or C neighbours. A bond is listed as broken or made only if their distance also changes by over 0.5 Å, and a metal's contacts with metals, Si or Ge aren't listed.", "stablest_charge_at_mid-gap": {"r²SCAN": "+2", "r²SCAN+rVV10": "+2", "PBEsol": "+2", "HSE06": "+2", "DD-PBE0": "+3"}, "its_mean_energy_of_solution_eV": {"from_its_crystal": {"r²SCAN": 1.35, "r²SCAN+rVV10": 1.24, "PBEsol": 1.52}, "from_the_free_atom": {"r²SCAN": -4.92, "r²SCAN+rVV10": -5.43, "PBEsol": -6.25, "HSE06": -4.94, "DD-PBE0": -5.12}}, "references'_moments_μB": {"the_free_atom": 4.0}, "mean_charge_levels_over_the_valence_edge_eV": {"r²SCAN": {"+4/+3": 0.34, "+3/+2": 1.18, "+2/+1": 1.89, "+1/0": 2.63, "0/−1": 3.1}, "r²SCAN+rVV10": {"+4/+3": 0.36, "+3/+2": 1.18, "+2/+1": 1.87, "+1/0": 2.61, "0/−1": 3.07}, "PBEsol": {"+4/+3": 0.34, "+3/+2": 0.94, "+2/+1": 1.57, "+1/0": 2.3, "0/−1": 2.72}, "HSE06": {"+4/+3": 1.07, "+3/+2": 2.01, "+2/+1": 2.96, "+1/0": 3.63, "0/−1": 4.28}, "DD-PBE0": {"+4/+3": 1.74, "+3/+2": 2.83, "+2/+1": 3.9, "+1/0": 4.51, "0/−1": 5.24}}, "methods_agree_on": {"the_stablest_charge": false, "the_sign_from_its_crystal": true, "the_sign_from_the_free_atom": true}, "by_charge": {"−1": {"mean_from_its_crystal_eV": {"r²SCAN": 4.7, "r²SCAN+rVV10": 4.62, "PBEsol": 4.7}, "mean_from_the_free_atom_eV": {"r²SCAN+rVV10": -2.05, "PBEsol": -3.07, "HSE06": -0.29, "DD-PBE0": 0.12}, "r²SCAN_lowest_sites": {"cell 2": {"from_its_crystal_eV": 4.58, "charge_correction_in_that_eV": 0.22, "film's_bonds_changed": {"broken": {"Zn–O": 8, "Si–O": 1}, "made": {"Zn–O": 5, "Si–O": 1}}, "neighbours_Å": "O 2.07, O 2.19, O 2.20, O 2.24, Zn 2.46, Zn 2.47", "guest's_Bader_charge_e": 0.4, "cell's_moment_μB": 1.0, "guest's_Hirshfeld_moment_μB": 0.17, "atoms_within_3.6_Å_of_the_guest_xyz": "O 1.89 0.46 -0.70; O 0.30 0.06 2.16; O -1.73 -1.10 0.79; O 0.15 -0.14 -2.24; Zn 0.71 2.32 0.37; Zn -2.06 1.12 -0.77; Si 1.76 -0.37 -2.10; Si -1.01 -2.59 0.72; Zn 0.06 1.91 -2.19; Zn -1.65 -0.05 2.44; O 0.51 -2.71 1.29; Zn 1.59 -1.42 2.24; O -0.98 -2.94 -0.86; Zn 1.07 1.68 2.87; Zn 3.46 0.53 0.41; O -2.36 2.66 0.45; O 2.58 2.07 1.39"}}}, "0": {"mean_from_its_crystal_eV": {"r²SCAN": 3.02, "r²SCAN+rVV10": 2.95, "PBEsol": 3.11}, "mean_from_the_free_atom_eV": {"r²SCAN": -3.25, "r²SCAN+rVV10": -3.73, "PBEsol": -4.66, "HSE06": -2.5, "DD-PBE0": -2.31}, "r²SCAN_lowest_sites": {"cell 1": {"film's_bonds_changed": {"broken": {"Zn–O": 4}, "made": {"Zn–O": 2}}, "neighbours_Å": "O 2.07, O 2.09, O 2.21, O 2.26, Zn 2.31, O 2.31", "guest's_Bader_charge_e": 0.61, "cell's_moment_μB": 0, "highest_filled_level": {"over_the_film's_valence_edge_eV": 2.12, "share_on_the_guest": 0.76}, "atoms_within_3.6_Å_of_the_guest_xyz": "O 0.91 -0.22 1.85; O -1.27 1.33 0.99; O 1.63 -1.39 -0.55; O -1.61 -0.02 -1.58; Zn 1.36 1.68 -0.82; O -1.34 -1.53 1.09; Zn -2.61 -0.02 0.61; Si -0.21 -1.42 2.28; Si -0.52 0.03 -2.74; Si 0.93 -2.37 -1.68; O 0.35 -1.36 -2.82; Zn -0.05 1.16 2.98; O 0.28 1.49 -2.82; Si -0.89 2.93 1.04; Si 3.16 -0.82 -0.86; O -0.11 -3.35 -0.98; O 3.58 0.23 0.29"}, "cell 2": {"from_its_crystal_eV": 2.87, "film's_bonds_changed": {"broken": {"Zn–O": 8, "Si–O": 1}, "made": {"Zn–O": 5, "Si–O": 1}}, "neighbours_Å": "O 2.06, O 2.18, O 2.19, O 2.24, Zn 2.46, Zn 2.48", "guest's_Bader_charge_e": 0.43, "cell's_moment_μB": 0, "highest_filled_level": {"over_the_film's_valence_edge_eV": 1.95, "share_on_the_guest": 0.75}}}}, "+1": {"mean_from_its_crystal_eV": {"r²SCAN": 1.82, "r²SCAN+rVV10": 1.72, "PBEsol": 1.95}, "mean_from_the_free_atom_eV": {"r²SCAN": -4.45, "r²SCAN+rVV10": -4.95, "PBEsol": -5.82, "HSE06": -4.05, "DD-PBE0": -4.01}, "r²SCAN_lowest_sites": {"cell 1": {"charge_correction_in_that_eV": 0.12, "film's_bonds_changed": {"broken": {"Zn–O": 4, "Si–O": 1}, "made": {"Zn–O": 7, "Si–O": 1}}, "neighbours_Å": "O 2.05, O 2.06, O 2.12, O 2.15, Zn 2.50, Zn 2.50", "guest's_Bader_charge_e": 0.8, "cell's_moment_μB": 1.0, "guest's_Hirshfeld_moment_μB": 0.89, "highest_filled_level": {"over_the_film's_valence_edge_eV": 1.33, "share_on_the_guest": 0.76}, "lowest_empty_level": {"over_the_film's_valence_edge_eV": 2.4, "share_on_the_guest": 0.75}}, "cell 2": {"from_its_crystal_eV": 1.53, "charge_correction_in_that_eV": 0.07, "film's_bonds_changed": {"broken": {"Zn–O": 18, "Si–O": 1}, "made": {"Zn–O": 15, "Si–O": 2}}, "neighbours_Å": "O 1.96, O 2.05, O 2.08, O 2.20, Zn 2.49, Zn 2.67", "guest's_Bader_charge_e": 0.78, "cell's_moment_μB": 1.0, "guest's_Hirshfeld_moment_μB": 0.88, "highest_filled_level": {"over_the_film's_valence_edge_eV": 1.99, "share_on_the_guest": 0.73}}}}, "+2": {"mean_from_its_crystal_eV": {"r²SCAN": 1.35, "r²SCAN+rVV10": 1.24, "PBEsol": 1.52}, "mean_from_the_free_atom_eV": {"r²SCAN": -4.92, "r²SCAN+rVV10": -5.43, "PBEsol": -6.25, "HSE06": -4.94, "DD-PBE0": -5.1}, "r²SCAN_lowest_sites": {"cell 1": {"charge_correction_in_that_eV": 0.51, "film's_bonds_changed": {"broken": {"Zn–O": 21}, "made": {"Zn–O": 18}}, "guest's_Bader_charge_e": 1.18, "cell's_moment_μB": 0, "highest_filled_level": {"over_the_film's_valence_edge_eV": 1.76, "share_on_the_guest": 0.79}, "atoms_within_3.6_Å_of_the_guest_xyz": "O -0.32 -2.04 0.35; O 0.16 2.07 -0.20; O -1.59 -0.44 -1.32; O 1.04 -0.75 -1.72; O -1.04 0.73 1.75; O 1.55 0.57 1.59; Si 0.32 1.11 2.53; Zn -1.35 -2.40 -1.34; Si -1.90 0.72 -2.37; Zn 1.13 0.79 -2.86; Zn -1.66 2.82 0.07; Si -0.84 -2.68 1.73; Si 2.34 -1.71 -1.61; Si 1.06 3.01 -1.13; O 3.20 -1.18 -0.34; Zn 2.99 -0.83 1.51; O -2.46 2.00 -1.50"}, "cell 2": {"from_its_crystal_eV": 0.89, "charge_correction_in_that_eV": 0.45, "film's_bonds_changed": {"broken": {"Zn–O": 17, "Si–O": 1}, "made": {"Zn–O": 14, "Si–O": 2}}, "neighbours_Å": "O 1.91, O 1.99, O 2.02, O 2.16, Zn 2.56", "guest's_Bader_charge_e": 1.1, "cell's_moment_μB": 2.0, "guest's_Hirshfeld_moment_μB": 1.65, "highest_filled_level": {"over_the_film's_valence_edge_eV": 0.76, "share_on_the_guest": 0.75}, "lowest_empty_level": {"over_the_film's_valence_edge_eV": 2.15, "share_on_the_guest": 0.74}}}}, "+3": {"mean_from_its_crystal_eV": {"r²SCAN": 1.59, "r²SCAN+rVV10": 1.46, "PBEsol": 1.72}, "mean_from_the_free_atom_eV": {"r²SCAN": -4.69, "r²SCAN+rVV10": -5.21, "PBEsol": -6.05, "HSE06": -4.88, "DD-PBE0": -5.12}, "r²SCAN_lowest_sites": {"cell 1": {"charge_correction_in_that_eV": 1.33, "film's_bonds_changed": {"broken": {"Zn–O": 21}, "made": {"Zn–O": 18}}, "neighbours_Å": "O 2.00, O 2.03, O 2.06, O 2.08, O 2.08, O 2.23", "guest's_Bader_charge_e": 1.6, "cell's_moment_μB": 1.0, "guest's_Hirshfeld_moment_μB": 0.83, "highest_filled_level": {"over_the_film's_valence_edge_eV": 0.27, "share_on_the_guest": 0.71}, "lowest_empty_level": {"over_the_film's_valence_edge_eV": 1.31, "share_on_the_guest": 0.75}}, "cell 2": {"from_its_crystal_eV": 1.49, "charge_correction_in_that_eV": 1.14, "film's_bonds_changed": {"broken": {"Zn–O": 17, "Si–O": 1}, "made": {"Zn–O": 14, "Si–O": 2}}, "neighbours_Å": "O 1.87, O 1.95, O 1.98, O 2.07", "guest's_Bader_charge_e": 1.47, "cell's_moment_μB": 3.0, "guest's_Hirshfeld_moment_μB": 2.28, "highest_filled_level": {"over_the_film's_valence_edge_eV": -0.58, "share_on_the_guest": 0.65}, "lowest_empty_level": {"over_the_film's_valence_edge_eV": 0.89, "share_on_the_guest": 0.76}}}}, "+4": {"mean_from_its_crystal_eV": {"r²SCAN": 2.67, "r²SCAN+rVV10": 2.5, "PBEsol": 2.52}, "mean_from_the_free_atom_eV": {"r²SCAN": -3.6, "r²SCAN+rVV10": -4.17, "PBEsol": -5.25, "HSE06": -3.87, "DD-PBE0": -4.05}, "r²SCAN_lowest_sites": {"cell 1": {"charge_correction_in_that_eV": 2.51, "film's_bonds_changed": {"broken": {"Zn–O": 21}, "made": {"Zn–O": 18}}, "neighbours_Å": "O 1.92, O 1.95, O 2.02, O 2.04, O 2.06, O 2.10", "guest's_Bader_charge_e": 1.95, "cell's_moment_μB": 2.0, "guest's_Hirshfeld_moment_μB": 1.49, "highest_filled_level": {"over_the_film's_valence_edge_eV": -1.01, "share_on_the_guest": 0.61}, "lowest_empty_level": {"over_the_film's_valence_edge_eV": -0.15, "share_on_the_guest": 0.67}, "atoms_within_3.6_Å_of_the_guest_xyz": "O -0.33 -1.84 0.43; O 0.09 1.91 -0.39; O 1.06 -0.61 -1.62; O -1.53 -0.33 -1.31; O -1.00 0.65 1.68; O 1.47 0.45 1.44; Si 0.36 1.09 2.51; Zn -1.49 -2.34 -1.41; Si -1.90 0.81 -2.41; Si 2.36 -1.64 -1.60; Zn 1.17 0.84 -2.97; Si -0.86 -2.65 1.78; Si 1.05 2.98 -1.18; O 3.21 -1.14 -0.32; Zn -1.76 2.94 0.01; Zn 3.09 -0.79 1.52; O -2.48 2.07 -1.54"}, "cell 2": {"from_its_crystal_eV": 2.28, "charge_correction_in_that_eV": 1.94, "film's_bonds_changed": {"broken": {"Zn–O": 32}, "made": {"Zn–O": 25}}, "neighbours_Å": "O 1.96, O 1.96, O 1.98, O 2.06, O 2.10, O 2.26", "guest's_Bader_charge_e": 1.85, "cell's_moment_μB": 2.0, "guest's_Hirshfeld_moment_μB": 1.49, "highest_filled_level": {"over_the_film's_valence_edge_eV": -0.91, "share_on_the_guest": 0.65}, "lowest_empty_level": {"over_the_film's_valence_edge_eV": 0.18, "share_on_the_guest": 0.67}}}}}, "doubts": ["Some of these results are doubtful; see the notes after them."], "notes_on_the_results": {"doubts": ["At charge −1 in cell 2, in r²SCAN, r²SCAN+rVV10, PBEsol, HSE06 and DD-PBE0, an electron lies in the film, away from the guest.", "At charge −1 in cell 2, the program questions the state or energy in HSE06 and DD-PBE0 (gap_may_close)."]}, "run_times": ["the guest's starting places, by geometry alone, 2 runs: 8 to 10 s each on 4 vCPUs (AMD EPYC).", "relaxations with a learned potential, and not DFT, 24 runs (113 atoms): 3 to 59 s each on one shared H100.", "relaxations at each charge, in r²SCAN at the searches' cutoff, in our DFT code, 2 runs (113 atoms): 339 to 367 s each on one H200.", "relaxations at each charge, in r²SCAN at the searches' cutoff, in our DFT code, 14 runs (113 atoms): 461 to 3,987 s each on 4 vCPUs (AMD EPYC, AMD EPYC 9755).", "relaxations of the film with the guest taken out, in r²SCAN at the searches' cutoff, in our DFT code, 9 runs (112 atoms): 146 to 1,013 s each on 4 vCPUs (AMD EPYC 9755).", "single points in r²SCAN, with the search for lower states, in our DFT code, 9 runs (112 atoms): 65 to 459 s each on 8 vCPUs (AMD EPYC 9755).", "single points in r²SCAN, then r²SCAN+rVV10, then PBEsol, with the search for lower states, in our DFT code, 14 runs (112 to 113 atoms): 65 to 681 s each on 8 vCPUs (AMD EPYC, AMD EPYC 9755).", "single points in HSE06, then DD-PBE0, with the search for lower states, in our DFT code, 4 runs (112 to 113 atoms): 13 to 38 s each on one H200.", "single points in HSE06, then DD-PBE0, with the search for lower states, in our DFT code, 3 runs (113 atoms): 1,643 to 4,211 s each on 16 vCPUs (Intel Xeon).", "single points in HSE06, then DD-PBE0, with the search for lower states, in our DFT code, 7 runs (113 atoms): 41 to 83 s each on one H100.", "the free atom in r²SCAN, in our DFT code (1 atoms): 29 s on 8 vCPUs (AMD EPYC).", "the free atom in r²SCAN+rVV10, in our DFT code (1 atoms): 34 s on 8 vCPUs (AMD EPYC).", "the free atom in PBEsol, in our DFT code (1 atoms): 9 s on 8 vCPUs (AMD EPYC).", "the free atom in HSE06, in our DFT code (1 atoms): 70 s on 8 vCPUs (AMD EPYC).", "the free atom in DD-PBE0, in our DFT code (1 atoms): 126 s on 8 vCPUs (AMD EPYC).", "the guest's own crystal, relaxed in r²SCAN, in our DFT code (2 atoms): 16 s on 8 vCPUs (AMD EPYC).", "the guest's own crystal, relaxed in r²SCAN+rVV10, in our DFT code (2 atoms): 17 s on 8 vCPUs (AMD EPYC).", "the guest's own crystal, relaxed in PBEsol, in our DFT code (2 atoms): 9 s on 8 vCPUs (AMD EPYC)."]}